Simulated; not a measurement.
{"formula": "Sr2Pb2SmCu3O8", "space_group": "P4/mmm", "property": "magnetic ordering temperature, exchange couplings and magnons", "method": {"name": "r²SCAN linear response, with a classical Monte Carlo", "program": "Our DFT code and UppASD 6.0.2"}, "notes": ["The spins are turned slightly, with all the electrons free to relax, and the energy is mapped on E = −Σ J e·e over pairs of unit vectors, so a positive J favours parallel spins.", "The magnons are from linear spin-wave theory without anisotropy.", "The response leaves out the U with which the crystal was relaxed.", "The Curie–Weiss temperature is much rougher than an ordering temperature, and can have the wrong sign where couplings compete.", "A coupling's neighbours are the number of such pairs that an atom of its first site has, on average.", "With the same couplings, quantum spins S would have mean-field and Curie–Weiss temperatures (S + 1)/S times as large as these classical ones.", "An element's sites are numbered as they come in the structure.", "The values leave out spin–orbit coupling.", "The remaining notes are on the crystal's structure and ground state.", "Sm is calculated as trivalent, with its 4f electrons held in the core, so their moment and levels are left out. Its PAW file is pslibrary's, regenerated with an added f projector that was set by agreement with VASP.", "Sm's empty 4f level may really lie below the conduction band, and narrow the gap.", "VASP's runs for spin–orbit coupling didn't start from the ground state's filling of the orbitals, and with a U they may have ended in others.", "In our tests on ten oxides and oxychlorides of divalent Cu, the gap in r²SCAN with a U missed measured ones by 0.4 eV on average, and was from 1.0 too narrow to 0.4 too wide.", "The ground state's values with spin–orbit coupling are our DFT code's without it, plus the changes that VASP finds in r²SCAN+U, since our DFT code can't add it with our PAW files that hold 4f electrons in the core.", "r²SCAN+U can choose the wrong magnetic order, or give one to a crystal that really has none.", "Where Cu is beyond divalent, the gap and the moments can be false: r²SCAN with a U gave both to LaCuO₃, whose films are paramagnetic metals (Wang et al., arXiv:2504.07369, 2025)."], "caution": "Some of these results are doubtful; see the notes after them.", "values": {"neel_temperature_without_4f_moments_K": 233, "mean_field_temperature_without_4f_moments_K": 401, "curie_weiss_temperature_without_4f_moments_K": -337, "model_keeps_the_order": true, "magnon_bandwidth_meV": 440, "fastest_magnon_speed_km_per_s": 140, "slowest_magnon_speed_km_per_s": 4.1, "mean_spins_with_what_they_induce_μB": {"Cu2": 0.64}, "chief_couplings": [{"pair": "Cu2–Cu2", "distance_Å": 3.43, "neighbours": 1, "spins": "opposed", "J_meV": -2.3}, {"pair": "Cu2–Cu2", "distance_Å": 3.83, "neighbours": 4, "spins": "opposed", "J_meV": -20.6}, {"pair": "Cu2–Cu2", "distance_Å": 5.14, "neighbours": 4, "spins": "parallel", "J_meV": 0.45}, {"pair": "Cu2–Cu2", "distance_Å": 5.41, "neighbours": 4, "spins": "parallel", "J_meV": 5.6}, {"pair": "Cu2–Cu2", "distance_Å": 7.66, "neighbours": 4, "spins": "parallel", "J_meV": -4.8}, {"pair": "Cu2–Cu2", "distance_Å": 8.56, "neighbours": 8, "spins": "opposed", "J_meV": -1.3}, {"pair": "Cu2–Cu2", "distance_Å": 10.83, "neighbours": 4, "spins": "parallel", "J_meV": 1.7}]}, "structure": {"cell": {"a": 3.828, "c": 15.866}, "sites": [["Sr", "2g", 0, 0, 0.2211], ["Pb", "2h", 0.5, 0.5, 0.3868], ["Sm", "1a", 0, 0, 0], ["Cu", "1b", 0, 0, 0.5], ["Cu", "2h", 0.5, 0.5, 0.1079], ["O", "2g", 0, 0, 0.3828], ["O", "2h", 0.5, 0.5, 0.2516], ["O", "4i", 0, 0.5, 0.0951]], "relaxed_in": "r²SCAN+U (U = 3 eV on Cu)", "starting_structure": "a calculated one from the Materials Project"}, "ground_state": {"method": "r²SCAN+U", "program": "our DFT code", "energy_above_hull_meV_per_atom": 10, "magnetic_order_without_4f_moments": "antiferromagnetic"}, "notes_on_the_results": {"notes": ["In this calculation it is an insulator. The 4f spins of Sm are left out, since those electrons are held in the core. So these results are for the other spins alone. In the real crystal the 4f spins couple to those, which can change the order, its temperature and its magnons, most where the other spins' own couplings are weak.", "All of one atom's couplings add up to: Cu2 +104 meV. In such a sum each counts as positive where it favours this order. The model fades them out between 7 and 14 Å, and each sum is of the faded ones, though the chief couplings are given whole. In the model, parallel spins lie 95 meV per spin above this order, with the structure held.", "In the model this order is stable against every small turn, so no spiral, canting or other order lies lower.", "In one direction its order has next to no stiffness, since its layers or chains are hardly coupled or since couplings cancel, and a lone layer or chain of such spins never quite orders. So the Monte Carlo's figure is only an estimate: the temperature at which the order spreads across the finite sample that was simulated, or across one of its layers. Whether and where the real crystal orders would depend on its anisotropy and on quantum fluctuations, which are left out.", "The response is on a k-mesh of 72 points, with a smearing of 0.05 eV.", "On Cu, r²SCAN's magnons are probably too high, as Sr₂CuO₂Cl₂'s are by nearly half."]}, "run_times": {"this_property": ["Our DFT code, r²SCAN single point (32 atoms, 32 k-points, spin-polarised, light settings): 58 s on 4 vCPUs (AMD EPYC).", "Our DFT code, r²SCAN single point with exchange couplings (32 atoms, 72 k-points, spin-polarised): 15 min on 16 vCPUs (Intel Xeon).", "UppASD, classical Heisenberg Monte Carlo temperature scan with the model's ground state and spin waves (4 spins and 180 couplings per cell, supercells of some thousands of spins): 3.9 min on 2 vCPUs (AMD EPYC).", "Together these used 4.3 vCPU-hours."]}}